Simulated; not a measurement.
{"material": "amorphous SiO₂/largely crystalline HfO₂ with an oxide layer of 75% Tb and 25% Pr", "family": "dipole layers between amorphous silica and largely crystalline hafnia", "design": {"dopant": "Pr", "codopant": "Tb", "share": 75}, "added_cations_1e14_per_cm2": {"Pr": 1.81, "Tb": 5.44}, "method": "Learned potentials made this structure. NEP89 quenched the two films, and PET-MAD relaxed them, and then, with every mass set to 25 u, melted the middle of the stack at 5000 K, held it at 3200 K for 4.5 ps, cooled it to 1400 K in 9 ps and then to 100 K, and relaxed it. r²SCAN in our DFT code at 500 eV (PAW, Γ point, dipole correction) then relaxed it for up to 12 steps, towards 0.12 eV/Å. Atoms tagged 0 stayed where the potentials put them, and those tagged 2 moved as one body. The undoped stacks' and crystalline oxides' values were calculated beforehand in our DFT code, with the same PAW files. A threshold shift is the vacuum step of a blank, which is the same stack with a layer of HfO₂, less this stack's. The learned potential is poor for open 4f shells, so it melted La in place of Pr, and only the DFT relaxation tells the two apart. There Pr is trivalent, with its 4f electrons held in the core, so their levels are left out of the gap. The learned potential is poor for open 4f shells, so it melted Y in place of Tb, and only the DFT relaxation tells the two apart. There Tb is trivalent, with its 4f electrons held in the core, so their levels are left out of the gap.", "check_against_measurements": "This method missed its check: for six elements, differences between mean shifts were 0.32 V off, where 0.25 was allowed and predicting no change gives 0.44. That supports a large change's direction, and not its size. The other quantities are unchecked. No measured shift was compared for Pr. No measured shift was compared for Tb.", "limits": "There is no silicon channel, gate metal or fixed charge, and the layer was put at the interface by hand. The potentials have no explicit long-range electrostatics. PET-MAD's energies favour large dipoles more than r²SCAN's do, so it probably exaggerates differences between layers. The slab's free faces can set its gap. The melt's height is fixed by an assumed volume for each oxide, which the added thickness mostly repeats.", "note": "This is one small glass. Its step scatters from glass to glass by 0.6 to 1.2 V, depending on the layer, so only the mean of many is a prediction. A state's shares are as our DFT code divides it among the atoms, and another division would give other shares.", "caution": "Some of these results are doubtful; see the notes after them.", "zero_of_the_shifts": "The blank only adds HfO₂ to HfO₂, which should shift nothing, yet its vacuum step lies 0.26 ± 0.05 V from that of the stack with no layer, for an unknown cause. So the zero of these shifts is unsure by about that much, and those from the blank were mostly more negative than the measured ones.", "threshold_shift_of_all_cells_V": {"mean": -0.464, "standard_error": 0.074, "cells": 128, "mean_from_the_stack_with_no_layer": -0.199}, "r2SCAN": {"vacuum_step_hafnia_less_silica_eV": -1.621, "slab_gap_eV": 4.03, "highest_filled_state_shares": {"O": 0.95, "Si": 0.02, "Hf": 0.01, "Pr": 0.01, "Tb": 0.01}, "lowest_empty_state_shares": {"O": 0.41, "Si": 0.0, "Hf": 0.56, "Pr": 0.0, "Tb": 0.03}, "threshold_shift_V": -0.285, "largest_force_left_eV_per_angstrom": 0.058, "dopants": {"Pr": {"effective_coordination_number": 5.07, "oxygen_bond_angstrom": 2.41, "share_of_its_oxygens_on_Si": 0.8, "share_of_its_oxygens_on_Hf": 0.3}, "Tb": {"effective_coordination_number": 5.51, "oxygen_bond_angstrom": 2.286, "share_of_its_oxygens_on_Si": 0.31, "share_of_its_oxygens_on_Hf": 0.73}}, "Si_O_Si_bridges": 40, "oxygens_on_one_Si": 16, "O_O_bonds": 0}, "structure_from_the_learned_potentials": {"cell_angstrom": [10.5, 10.5, 29.0], "elements": "O O O O O Si O Si O O O O Si O Si O Si O Si O O O O Si O Si Si Si O Si O O O Si O Si Si O Si Si O O Si O O Si O Si O O O O O O O Si Si O O O O Si O O O O O O Si O O Si O Hf O O O O Hf Hf O O Hf O O Hf O O Hf O Hf O O O O O Hf O Hf O O O O O O O Hf O O O Hf Hf Hf O O Hf O Hf Hf O O O Hf Hf Hf O O O O O O Hf Hf Hf O O Hf O O O O O O Hf O Pr O O Tb O Tb O O Tb Tb O Tb O Pr O O O Tb O", "tags": "00010111010101100110000000010110111000000010110111001100010111111011110112222121121122112121222212112222122121122112121222111122211211121111121211111111111111111111", "positions_angstrom": [[1.98, 3.914, 7.774], [7.871, 2.614, 7.892], [5.545, 5.747, 6.396], [5.186, 8.11, 10.303], [4.013, 0.08, 5.816], [3.511, 3.286, 17.027], [4.238, 7.103, 12.641], [2.078, 4.805, 11.074], [9.98, 6.447, 5.014], [9.966, 3.565, 17.535], [4.756, 4.007, 8.164], [8.118, 4.193, 15.085], [0.583, 4.335, 8.504], [7.196, 9.649, 9.672], [3.091, 9.927, 12.116], [0.914, 9.46, 8.754], [7.845, 2.907, 6.277], [2.172, 3.449, 11.919], [1.939, 0.108, 9.376], [8.814, 4.104, 5.756], [8.344, 1.584, 5.442], [6.611, 7.559, 8.073], [1.002, 4.284, 5.36], [5.262, 9.753, 6.432], [1.362, 9.98, 6.24], [8.335, 0.04, 5.964], [10.143, 5.045, 5.855], [0.07, 5.839, 13.05], [5.351, 8.254, 5.808], [6.905, 4.231, 10.975], [2.007, 2.946, 16.672], [2.798, 0.661, 8.068], [8.53, 2.208, 13.26], [7.998, 0.023, 10.786], [6.115, 2.034, 14.068], [9.176, 7.733, 5.653], [5.084, 4.227, 6.594], [10.095, 8.07, 6.949], [2.203, 3.553, 6.186], [0.196, 9.522, 7.305], [6.27, 3.27, 6.026], [4.989, 9.603, 8.019], [7.225, 1.098, 13.365], [9.394, 0.018, 7.219], [8.794, 1.203, 9.974], [4.872, 4.476, 9.72], [2.123, 1.965, 5.881], [5.275, 8.148, 11.958], [6.929, 0.761, 11.798], [8.25, 3.674, 10.279], [6.756, 10.362, 6.303], [8.835, 9.25, 5.035], [2.136, 8.888, 12.97], [4.648, 9.624, 12.388], [10.26, 2.956, 8.676], [2.582, 0.539, 6.468], [6.294, 7.138, 6.526], [2.868, 9.888, 10.514], [7.734, 7.048, 5.845], [6.756, 8.001, 12.485], [5.474, 3.335, 10.824], [8.427, 3.831, 13.551], [7.27, 4.443, 12.54], [1.565, 5.913, 12.226], [1.194, 1.251, 10.19], [10.331, 5.324, 7.457], [3.492, 5.082, 10.31], [0.899, 4.931, 9.964], [8.786, 2.582, 9.187], [7.598, 10.294, 14.238], [3.7, 4.014, 5.778], [5.982, 8.738, 9.05], [8.808, 7.479, 15.639], [1.854, 7.333, 22.458], [5.352, 0.65, 23.986], [0.104, 0.964, 22.159], [5.351, 3.457, 23.924], [2.05, 2.167, 20.16], [8.855, 2.083, 22.453], [0.208, 7.91, 16.214], [6.163, 0.413, 16.92], [1.852, 0.65, 23.981], [3.758, 3.521, 19.886], [6.885, 4.594, 17.713], [5.355, 8.71, 23.932], [5.355, 7.334, 22.462], [7.468, 10.01, 19.284], [0.678, 1.515, 14.537], [3.605, 9.999, 23.557], [1.771, 7.269, 20.381], [0.106, 10.001, 23.555], [8.772, 1.342, 16.285], [3.603, 0.965, 22.166], [8.854, 5.898, 23.983], [5.349, 5.897, 23.986], [7.108, 8.742, 21.981], [0.166, 1.929, 16.479], [0.104, 6.217, 22.164], [1.656, 10.175, 14.663], [3.961, 2.133, 18.199], [1.852, 5.897, 23.979], [3.603, 6.217, 22.163], [1.85, 3.457, 23.918], [7.103, 6.218, 22.17], [4.108, 10.241, 19.156], [3.597, 3.487, 21.968], [0.101, 4.746, 23.548], [5.417, 4.748, 19.99], [0.103, 8.737, 21.978], [8.855, 2.267, 20.364], [2.35, 0.758, 18.529], [3.6, 4.747, 23.55], [5.352, 2.083, 22.457], [1.659, 9.688, 19.511], [3.618, 4.551, 18.046], [7.105, 10.0, 23.562], [10.354, 9.414, 14.791], [1.852, 2.082, 22.45], [5.867, 0.731, 18.82], [1.857, 8.708, 23.927], [8.852, 3.459, 23.922], [0.099, 3.488, 21.965], [2.69, 6.902, 13.9], [7.201, 8.139, 19.783], [0.206, 6.205, 19.688], [9.077, 7.628, 20.282], [7.102, 3.491, 21.971], [7.104, 0.968, 22.172], [8.855, 8.709, 23.935], [9.499, 6.725, 12.352], [9.046, 4.84, 19.663], [7.102, 4.748, 23.554], [7.236, 3.741, 19.761], [3.348, 8.434, 19.746], [1.359, 4.621, 19.744], [8.858, 0.651, 23.983], [10.487, 3.133, 19.499], [5.296, 2.191, 20.36], [3.618, 7.512, 18.124], [4.639, 3.207, 15.905], [7.12, 7.307, 18.031], [3.612, 8.741, 21.976], [1.818, 0.304, 16.624], [8.855, 7.336, 22.463], [3.372, 5.146, 14.384], [0.38, 1.815, 12.143], [9.161, 9.922, 11.715], [2.176, 8.227, 15.473], [10.03, 9.924, 19.656], [0.633, 6.387, 14.48], [6.849, 2.598, 16.287], [7.053, 2.275, 18.48], [0.056, 6.512, 17.734], [8.041, 9.815, 16.391], [8.644, 5.531, 16.945], [9.879, 9.197, 17.612], [5.209, 6.103, 18.227], [6.215, 5.403, 10.042], [4.033, 3.202, 13.57], [2.651, 0.774, 12.978], [0.284, 1.283, 18.529], [9.972, 4.282, 13.126], [8.649, 8.454, 13.272], [5.315, 7.572, 20.259]]}, "structure_after_r2SCAN": {"cell_angstrom": [10.5, 10.5, 29.0], "elements": "O O O O O Si O Si O O O O Si O Si O Si O Si O O O O Si O Si Si Si O Si O O O Si O Si Si O Si Si O O Si O O Si O Si O O O O O O O Si Si O O O O Si O O O O O O Si O O Si O Hf O O O O Hf Hf O O Hf O O Hf O O Hf O Hf O O O O O Hf O Hf O O O O O O O Hf O O O Hf Hf Hf O O Hf O Hf Hf O O O Hf Hf Hf O O O O O O Hf Hf Hf O O Hf O O O O O O Hf O Pr O O Tb O Tb O O Tb Tb O Tb O Pr O O O Tb O", "tags": "00010111010101100110000000010110111000000010110111001100010111111011110112222121121122112121222212112222122121122112121222111122211211121111121211111111111111111111", "positions_angstrom": [[1.98, 3.914, 7.774], [7.871, 2.614, 7.892], [5.545, 5.747, 6.396], [5.196, 8.094, 10.258], [4.013, 0.08, 5.816], [3.432, 3.088, 16.752], [4.268, 7.012, 12.557], [2.096, 4.77, 11.001], [9.98, 6.447, 5.014], [9.897, 3.382, 17.304], [4.756, 4.007, 8.164], [8.155, 4.024, 14.939], [0.583, 4.335, 8.504], [7.268, 9.6, 9.548], [3.148, 9.872, 12.024], [0.914, 9.46, 8.754], [7.845, 2.907, 6.277], [2.188, 3.388, 11.79], [1.961, 0.084, 9.353], [8.814, 4.104, 5.756], [8.344, 1.584, 5.442], [6.611, 7.559, 8.073], [1.002, 4.284, 5.36], [5.262, 9.753, 6.432], [1.362, 9.98, 6.24], [8.335, 0.04, 5.964], [10.143, 5.045, 5.855], [0.071, 5.732, 12.912], [5.351, 8.254, 5.808], [6.899, 4.23, 10.939], [1.915, 2.748, 16.482], [2.798, 0.661, 8.068], [8.529, 2.11, 13.057], [8.062, -0.037, 10.656], [6.121, 1.931, 13.839], [9.176, 7.733, 5.653], [5.084, 4.227, 6.594], [10.095, 8.07, 6.949], [2.203, 3.553, 6.186], [0.196, 9.522, 7.305], [6.27, 3.27, 6.026], [4.989, 9.603, 8.019], [7.233, 0.982, 13.173], [9.394, 0.018, 7.219], [8.86, 1.178, 9.917], [4.868, 4.494, 9.7], [2.123, 1.965, 5.881], [5.3, 8.074, 11.902], [6.93, 0.661, 11.613], [8.231, 3.632, 10.268], [6.756, 10.362, 6.303], [8.835, 9.25, 5.035], [2.167, 8.81, 12.806], [4.689, 9.547, 12.363], [10.26, 2.956, 8.676], [2.582, 0.539, 6.468], [6.294, 7.138, 6.526], [2.953, 9.867, 10.428], [7.734, 7.048, 5.845], [6.781, 7.879, 12.393], [5.438, 3.359, 10.836], [8.445, 3.72, 13.399], [7.275, 4.433, 12.494], [1.586, 5.856, 12.147], [1.221, 1.225, 10.141], [10.331, 5.324, 7.457], [3.494, 5.121, 10.26], [0.879, 4.936, 9.951], [8.794, 2.57, 9.169], [7.592, 10.185, 14.044], [3.7, 4.014, 5.778], [5.99, 8.734, 9.02], [8.772, 7.355, 15.421], [1.8, 7.131, 22.154], [5.298, 0.448, 23.682], [0.05, 0.762, 21.855], [5.297, 3.255, 23.62], [1.997, 1.982, 19.902], [8.801, 1.881, 22.149], [0.187, 7.764, 16.005], [6.044, 0.236, 16.641], [1.798, 0.448, 23.677], [3.699, 3.349, 19.594], [6.828, 4.375, 17.471], [5.302, 8.508, 23.628], [5.301, 7.132, 22.158], [7.384, 9.787, 18.944], [0.618, 1.34, 14.345], [3.551, 9.797, 23.253], [1.729, 7.075, 20.087], [0.052, 9.799, 23.251], [8.699, 1.132, 16.094], [3.55, 0.763, 21.862], [8.801, 5.696, 23.679], [5.296, 5.695, 23.681], [7.054, 8.54, 21.676], [0.071, 1.739, 16.273], [0.05, 6.015, 21.86], [1.654, 10.04, 14.481], [3.912, 1.954, 17.929], [1.799, 5.695, 23.675], [3.55, 6.015, 21.859], [1.796, 3.256, 23.614], [7.05, 6.016, 21.866], [4.049, 10.055, 18.885], [3.544, 3.285, 21.664], [0.048, 4.544, 23.244], [5.352, 4.564, 19.707], [0.05, 8.536, 21.673], [8.808, 2.044, 20.078], [2.304, 0.586, 18.297], [3.546, 4.545, 23.246], [5.299, 1.881, 22.152], [1.61, 9.512, 19.273], [3.56, 4.365, 17.75], [7.051, 9.798, 23.258], [10.353, 9.265, 14.598], [1.799, 1.88, 22.146], [5.796, 0.533, 18.532], [1.803, 8.506, 23.623], [8.799, 3.257, 23.618], [0.045, 3.286, 21.661], [2.715, 6.767, 13.779], [7.148, 7.934, 19.483], [0.16, 6.007, 19.433], [9.008, 7.418, 20.002], [7.048, 3.289, 21.666], [7.05, 0.766, 21.868], [8.802, 8.508, 23.631], [9.51, 6.578, 12.158], [8.991, 4.646, 19.41], [7.048, 4.546, 23.25], [7.174, 3.541, 19.468], [3.293, 8.254, 19.449], [1.322, 4.432, 19.473], [8.805, 0.449, 23.679], [10.44, 2.945, 19.25], [5.235, 2.002, 20.071], [3.556, 7.346, 17.824], [4.55, 2.966, 15.63], [7.094, 7.094, 17.738], [3.559, 8.539, 21.672], [1.764, 0.124, 16.421], [8.801, 7.134, 22.159], [3.356, 5.008, 14.223], [0.355, 1.79, 12.062], [9.213, 9.862, 11.592], [2.158, 8.099, 15.305], [9.969, 9.766, 19.435], [0.589, 6.258, 14.358], [6.801, 2.428, 16.057], [7.018, 2.047, 18.234], [0.021, 6.346, 17.503], [7.948, 9.592, 16.204], [8.6, 5.39, 16.727], [9.825, 9.034, 17.403], [5.149, 5.915, 17.927], [6.227, 5.395, 9.998], [4.066, 3.03, 13.306], [2.711, 0.728, 12.88], [0.235, 1.102, 18.296], [9.997, 4.157, 12.966], [8.711, 8.336, 13.11], [5.261, 7.374, 19.948]]}, "notes_on_the_results": {"known_limit": "Where our DFT code holds a lanthanide's 4f shell in the core, it uses pslibrary's PAW files with an added f projector. That projector was set by agreement with VASP, so a repeat in VASP isn't wholly independent. "}, "run_times": ["melt and quench of 2 cells with the learned potential PET-MAD, 64 runs (164 atoms): 2,642 to 5,636 s each on 4 vCPUs (AMD EPYC, Intel Xeon).", "r²SCAN relaxation in our DFT code, 128 runs (164 atoms): 145 to 1,518 s each on 16 vCPUs (AMD EPYC, Intel Xeon).", "HSE06 single point in our DFT code, 4 runs (164 atoms): 459 to 726 s each on 16 vCPUs (AMD EPYC)."]}